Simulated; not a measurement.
{"formula": "Ba5Zn2(BO3)4F2", "space_group": "C2/c", "property": "lattice thermal conductivity", "of": {"temperature_K": 600}, "method": {"name": "the phonons' Boltzmann equation with three-phonon, four-phonon and isotope scattering, and wave-like tunnelling between branches, on forces from r²SCAN", "program": "The DFT code, phono3py 4.13 and FourPhonon 1.3, with our own scripts for the force constants", "known_error": "In our tests near 300 K, some in PBEsol, crystals that were too anharmonic for this method or had imaginary modes came out at 0.3 to 4 times the measured value."}, "notes": ["The crystal is taken as perfectly ordered, and any mixing of its elements on one kind of site, as in a solid solution, would usually lower the conductivity, and greatly if their masses differ widely.", "An element's sites are numbered in the order in which the structure lists them.", "Wavevectors q are in the reciprocal axes of the conventional cell.", "The remaining notes are on the crystal's structure and ground state.", "The gap in r²SCAN is typically 20 to 30% too narrow, by our tests."], "caution": "Some of these results are doubtful; see the notes after them.", "structure": {"cell": {"a": 25.793, "b": 7.285, "c": 8.008, "beta": 105.55}, "sites": [["Ba", "4e", 0, 0.0692, 0.25], ["Ba", "8f", 0.0747, 0.3893, 0.6651], ["Ba", "8f", 0.1675, 0.0935, 0.4035], ["Zn", "8f", 0.1911, 0.3456, 0.0167], ["B", "8f", 0.0767, 0.1929, 0.03], ["B", "8f", 0.225, 0.3477, 0.7239], ["O", "8f", 0.0244, 0.2525, 0.9605], ["O", "8f", 0.0874, 0.0168, 0.0912], ["O", "8f", 0.1171, 0.3184, 0.0282], ["O", "8f", 0.182, 0.2739, 0.7721], ["O", "8f", 0.2179, 0.4093, 0.556], ["O", "8f", 0.2242, 0.1438, 0.1644], ["F", "8f", 0.0776, 0.3123, 0.3512]], "relaxed_in": "r²SCAN", "starting_structure": "a calculated one from the Materials Project"}, "values": {"conductivity_W_per_m_K": null}, "ground_state": {"method": "r²SCAN", "program": "dft", "energy_above_hull_meV_per_atom": 0, "magnetic_order": "none"}, "notes_on_the_results": {"notes": ["The conductivity isn't settled, since at 600 K the calculated widths of its phonons are on average 11.1% of their frequencies, and we trust this perturbation theory only up to 8%. Without four-phonon scattering, whose calculated rates are unsure once they are so high, the mean width would be 6.6%. The fitted force constants give no imaginary phonon.", "The solution itself came to 0.80 W/(m K), as a mean over directions. That and the figures below may be far off, and count as no values. In our tests, crystals that were too anharmonic mostly came out at 0.4 to 0.9 times their measured conductivities, but CuI at 4 times. The force constants were fitted to the forces in 70 randomly displaced supercells, with Born charges found by perturbation theory with r²SCAN.", "By direction, the solution came to 0.93 W/(m K) along a, 0.72 along b and 0.73 along c.", "The heat capacity is 2.53 MJ/(m³ K). In displacements as large as classical thermal motion's, the cubic forces are 22% of the harmonic ones. The strongest bonds set that figure, which says little of a loosely held atom. Over all the modes, most of which carry little heat, the phonons' widths are on average 11.1% of their frequencies, and would be 6.6% without four-phonon scattering. Four-phonon collisions make 30% of the scattering of those that carry the heat.", "Half of the heat is carried by phonons below 35 cm⁻¹, and nine tenths below 98, in a spectrum that reaches 1370 and whose widest gap runs from 936 to 1192. Half is carried by free paths of over 6.4 nm, in modes that hold 0.35% of the heat capacity. Half is carried by phonons that are faster than 2.1 km/s, and half by those that live longer than 2.5 ps. These medians follow whichever modes still carry the heat, so more scattering can raise them.", "By frequency, in steps of 25 cm⁻¹ from zero, the shares of the heat are 37, 41, 8, 4, 2, 1, 1, 1 and 1%, with 5% above 225. By branch, counted from the lowest at each wavevector, the first 6 carry 28, 26, 22, 2, 3 and 1%, and the other 144 together 17%.", "These are the 8 modes with the largest shares of the heat on this mesh of 90 wavevectors, each with its number of equivalent wavevectors, its frequency, speed and lifetime, and their joint share: branch 3 at q = (1/3, 0, 0), ×2, 25 cm⁻¹, 5.4 km/s, 14 ps, 10.5%; branch 1 at q = (1/3, 0, 0), ×2, 11 cm⁻¹, 2.4 km/s, 48 ps, 7.0%; branch 2 at q = (0, 1/5, 0), ×2, 21 cm⁻¹, 2.2 km/s, 12 ps, 4.5%; branch 3 at q = (1/3, 1/5, 0), ×4, 44 cm⁻¹, 4.0 km/s, 2.1 ps, 4.3%; branch 1 at q = (1/3, 1/5, 0), ×4, 21 cm⁻¹, 2.2 km/s, 6.0 ps, 3.8%; branch 2 at q = (1/3, 1/5, 0), ×4, 23 cm⁻¹, 2.1 km/s, 5.8 ps, 3.5%; branch 3 at q = (0, 1/5, 0), ×2, 37 cm⁻¹, 3.8 km/s, 3.0 ps, 3.2%; branch 2 at q = (1/3, 0, 0), ×2, 11 cm⁻¹, 2.4 km/s, 17 ps, 2.6%. The modes nearest Γ also stand for the longer waves that the mesh misses, so their shares, and those of the lowest frequencies, depend on the mesh. The four-phonon rates are sampled at random, so the lifetime and share of a mode that is scattered mostly that way can be far off.", "It would be 18% higher without four-phonon scattering, the same with one isotope of each element, and the same by relaxation times. Tunnelling between modes gives 63% of it, or 0.50 W/(m K), which is left out of the shares of the heat above. In grains of 100 nm, whose walls scatter every phonon, it is 0.77 W/(m K), or 96% as much. That includes 0.50 W/(m K) of tunnelling, which was calculated again with the walls' scattering added to the modes' widths. Of the heat in those grains, tunnelling aside, half is carried below 37 cm⁻¹ and nine tenths below 109, and the lowest three branches carry 74%. With tunnelling, the conductivity within such a grain is 0.88 W/(m K) along a, 0.69 along b and 0.72 along c. Tunnelling isn't calculated again for the mean values without four-phonon scattering and with one isotope of each element, but is held at 0.50 W/(m K).", "By the fitted force constants, the lowest optical mode at Γ is 53 cm⁻¹, moving the atoms mostly along c, with 80% of its kinetic energy on Ba (36% on Ba1 and 33% on Ba3) and 11% on O; and the lowest mode of the waves that double the cell, at the zone-boundary point q = (1, 0, 0), is 29 cm⁻¹, moving the atoms mostly along c, with 60% of its kinetic energy on Ba (44% on Ba3 and 16% on Ba2), 18% on O and 17% on Zn. Under 40 cm⁻¹ the fit can be off by tens of cm⁻¹, and can hide a weak instability. A mode can be low because its atoms are heavy, so these shares needn't show which atom is held most loosely.", "At 600 K its phonons are strongly damped. Heat then also shifts their frequencies, which is left out, and can change the value by a third or more.", "A separate calculation of its harmonic spectrum, by frozen waves, found no imaginary mode at its own wavevectors."]}, "run_times": {"this_property": ["Drawing of randomly displaced supercells: 8 s on 4 vCPUs (AMD EPYC).", "r²SCAN single point, 74 runs: from 15 s (150 atoms, 2 k-points) to 60 s (250 atoms, 2 k-points) on 16 vCPUs (AMD EPYC), summing to 37 min.", "r²SCAN DFPT permittivity and Born charges with their ground state (50 atoms, 15 k-points, further k-points of its own for the field's response): 57 s on 16 vCPUs (AMD EPYC).", "phono3py and FourPhonon, phonon Boltzmann transport with three-phonon scattering and randomly sampled four-phonon processes, after a fit of force constants to given forces (50 atoms, 90 three-phonon q-points): 32 min on 16 vCPUs (AMD EPYC).", "Together these used 19 vCPU-hours."]}}